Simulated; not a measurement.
{"formula": "Ca5Si2N6", "space_group": "C2/c", "property": "electronic permittivity and Born charges", "method": {"name": "HSE06 perturbation theory, with the ions held, on the structure from r²SCAN", "program": "dft", "known_error": "In our tests of HSE06 on 19 crystals without moments, the electronic permittivity was typically 2% from the measured one, and at worst 35% too low."}, "notes": ["Those differ slightly, which adds to the error of any difference between the runs, and can by itself fail a check.", "The indices and the reflectance, at normal incidence, hold well below the gap and above the vibrations, and the polarisability is by Clausius and Mossotti's relation. A single permittivity is a mean over directions, and the single index and the reflectance follow from the mean electronic permittivity. The principal indices are listed lowest first, and the birefringence is their spread.", "Tensors have x along a and y in the plane of a and b, and a Born tensor is that of the atom at its site's listed position, with a row for each direction of the field. An element's sites are numbered in the structure's order.", "The structure's stability wasn't tested in HSE06.", "The remaining notes are on the crystal's structure and ground state.", "The gap in r²SCAN is typically 20 to 30% too narrow, by our tests."], "caution": "Some of these results are doubtful; see the notes after them.", "values": {"electronic_permittivity": 4.53, "refractive_index": 2.13, "principal_refractive_indices": [2.111, 2.124, 2.148], "birefringence": 0.037, "reflectance_below_the_gap": 0.13, "electronic_polarisability_Å3_per_formula_unit": 23.8, "electronic_permittivity_tensor": [[4.61, 0, -0.01], [0, 4.51, 0], [-0.01, 0, 4.46]], "born_charges_e": [{"site": "Ca1", "mean": 2.38, "tensor": [[2.36, 0, -0.11], [0, 2.1, 0], [-0.03, 0, 2.68]]}, {"site": "Ca2", "mean": 2.34, "tensor": [[2.44, -0.08, -0.05], [-0.1, 2.6, -0.17], [-0.02, -0.21, 1.99]]}, {"site": "Ca3", "mean": 2.23, "tensor": [[2.21, -0.29, 0.09], [-0.34, 1.97, 0.35], [-0.07, 0.26, 2.51]]}, {"site": "Si", "mean": 2.56, "tensor": [[2.8, -0.06, -0.02], [0.01, 2.24, -0.66], [-0.08, -0.68, 2.63]]}, {"site": "N1", "mean": -2.78, "tensor": [[-3.29, 0.5, -0.44], [0.33, -2.34, 0.17], [-0.33, 0.18, -2.71]]}, {"site": "N2", "mean": -2.78, "tensor": [[-3.08, -0.41, 0.45], [-0.37, -2.5, 0.26], [0.43, 0.27, -2.76]]}, {"site": "N3", "mean": -2.76, "tensor": [[-2.26, -0.02, 0.03], [-0.05, -3.01, 0.05], [0.09, 0.19, -3.01]]}]}, "structure": {"cell": {"a": 9.788, "b": 6.029, "c": 12.696, "beta": 100.23}, "sites": [["Ca", "4e", 0, 0.119, 0.25], ["Ca", "8f", 0.0646, 0.2399, 0.9989], ["Ca", "8f", 0.1534, 0.4142, 0.7163], ["Si", "8f", 0.2233, 0.37, 0.4241], ["N", "8f", 0.0584, 0.4566, 0.3727], ["N", "8f", 0.1511, 0.0419, 0.6478], ["N", "8f", 0.2242, 0.0689, 0.4376]], "relaxed_in": "r²SCAN", "starting_structure": "a calculated one from the Materials Project"}, "ground_state": {"method": "r²SCAN", "program": "dft", "energy_above_hull_meV_per_atom": 0, "magnetic_order": "none"}, "notes_on_the_results": {"notes": ["The field's k-mesh was a little too coarse. So HSE06's response is corrected by two thirds of the change that r²SCAN shows from that mesh to a converged one, since HSE06's electronic permittivity changed by about that share in our tests. Uncorrected, the mean electronic permittivity is 4.50."]}, "run_times": {"this_property": ["HSE06 single point (26 atoms, 15 k-points): 30 s on 16 vCPUs (Intel Xeon).", "HSE06 DFPT permittivity and Born charges with their ground state (26 atoms, 15 k-points): 14 min on 32 vCPUs (AMD EPYC).", "r²SCAN DFPT permittivity and Born charges with their ground state (26 atoms, 15 k-points): 83 s on 16 vCPUs (AMD EPYC).", "r²SCAN DFPT permittivity and Born charges with their ground state (26 atoms, 50 k-points, further k-points of its own for the field's response): 34 s on 16 vCPUs (AMD EPYC).", "Together these used 7.9 vCPU-hours."]}}